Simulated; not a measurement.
{"formula": "Ca4GeP4", "space_group": "P4_2/nmc", "property": "elastic stiffness", "method": {"name": "r²SCAN, from the stresses under strains of about 1% with the atoms relaxed, at 0 K", "program": "dft", "known_error": "In our tests of r²SCAN on semiconductors and insulators without moments, the bulk modulus was typically 6% from the measured one (167 crystals), and the shear modulus 4%, mostly too high (57)."}, "notes": ["The constants are the independent ones, in Voigt's notation, with x along a and y in the plane of a and b.", "The first three moduli are a polycrystal's, as Hill's means of Reuss's and Voigt's bounds, and they give the sound speeds and the Debye temperature. The hydrostatic bulk modulus is a single crystal's, in the limit of zero pressure. The minimum conductivity is Cahill's estimate of what vibrations alone would carry in the same solid fully disordered, at high temperature, and isn't the crystal's.", "An elastically stable crystal can still have unstable vibrations."], "caution": "The crystal's structure or ground state is in some doubt; see the notes after the results.", "structure": {"origin_choice": 2, "cell": {"a": 8.295, "c": 6.191}, "sites": [["Ca", "8g", 0.25, 0.0184, 0.5696], ["Ge", "2a", 0.75, 0.25, 0.75], ["P", "8g", 0.25, 0.517, 0.0369]], "relaxed_in": "r²SCAN", "starting_structure": "a calculated one from the Alexandria database"}, "values": {"bulk_modulus_GPa": 57.8, "shear_modulus_GPa": 33.9, "young_modulus_GPa": 85.1, "poisson_ratio": 0.25, "elastically_stable": true, "elastic_constants_GPa": {"C11": 110, "C12": 35.7, "C13": 38.4, "C33": 80.4, "C44": 33.4, "C66": 43.5}, "density_g_per_cm3": 2.78, "hydrostatic_bulk_modulus_GPa": 57.2, "bulk_modulus_bounds_GPa": [57.2, 58.3], "shear_modulus_bounds_GPa": [33.3, 34.5], "universal_anisotropy_index": 0.2, "bulk_over_shear_modulus": 1.7, "young_moduli_along_x_y_z_GPa": [88.1, 88.1, 60.1], "linear_compressibilities_along_x_y_z_per_TPa": [4.8, 4.8, 7.85], "longitudinal_sound_speed_km_per_s": 6.09, "transverse_sound_speed_km_per_s": 3.49, "mean_sound_speed_km_per_s": 3.88, "debye_temperature_K": 402, "minimum_lattice_thermal_conductivity_W_per_m_K": 0.88}, "ground_state": {"method": "r²SCAN", "program": "dft", "energy_above_hull_meV_per_atom": 26, "magnetic_order": "none"}, "notes_on_the_results": {"notes": ["The remaining notes are on the crystal's structure and ground state.", "The crystal lies 26 meV per atom above another structure of this formula, one built by analogy with a form of Ca₄SiP₄, in space group P-43n.", "In r²SCAN, a gap as narrow as this crystal's is often half the real one, or less."]}, "run_times": {"this_property": ["r²SCAN relaxation in a fixed cell for the elastic constants, 4 runs (18 atoms, 704 k-points): from 1.9 min (4 steps) to 4.3 min (5 steps) on 16 vCPUs (AMD EPYC), summing to 12 min."]}}